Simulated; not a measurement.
{"material": "Co(0001) on LiTaO₃(11−20) (lithium niobate structure)", "family": "metal films on oxides and halides", "design": {"metal": "Co(0001)", "substrate": "LiTaO3(11-20)"}, "interface": "Co(0001) on LiTaO₃(11−20) (lithium niobate structure)", "metal_structure": "hcp", "model": "A clean film on a clean face, at 0 K. It is strained to a common cell with at least six of its atoms to a layer, and never to a smaller one or a multiple of that, even where the two lattices match, so it usually meets the face at many different sites. The work of adhesion is the work to part them, or twice the metal's surface energy if that is less. The contact angle follows from it by the Young–Dupré equation.", "method": "r²SCAN+rVV10 with PAW, in the DFT code. The learned potential PET-MAD searched for the face's reconstruction and the film's placing, and DFT relaxed the lowest that it found, with the ceramic's lower half held and the film's outer layers rigid. There is no dipole correction. The search had left different reconstructions on the slab's top and its underside, and the film was laid on each. The first is the top's, and the second is the underside's, copied to the top. The work is counted from the more stable interface, which is the first, to the lower of the two bare slabs and of the two free films. The structures, the distances and the work before the sides relax are that interface's. The ceramic's surface energy is that of a slab with the lower of those two reconstructions on both sides, by r²SCAN+rVV10, with its own PAW datasets and a smooth cutoff centred on 540 eV. Each material's crystal, the ceramic's surface energy and the metal's were calculated once beforehand, and aren't among this design's timed runs. The crystals are from the DFT code, and a surface energy whose method isn't given above is from the DFT code.", "check_against_measurements": {"summary": "The work of adhesion was compared with published wetting, mostly read at second hand (Harding 1970, Ogino 1973, Li 1992, Gladkikh 2015, and others). Nearly all is of liquid drops, whose works were divided by 0.78, the median ratio of the liquids' measured tensions to the calculated surface energies. On 46 pairs, changes were 0.73 J/m² off, against 0.84 for predicting none, but changes of substrate alone were no better than predicting none, and Fe, Co and Ni on silica came out about 1 J/m² too low. So the least change is supported only for a change of metal. A single contact angle, fitted to all pairs, does better, at 0.60. Pairs that reacted in the laboratory were left out, though some are allowed here, such as Ti on MgO. The angle was not scored, and the height and the barrier are unchecked. Three pairs that were found later, on Y₂O₃ and BaTiO₃, were missed by 0.4 to 0.6 J/m², and leave those figures nearly as they are. Only 16 of the listed crystals were compared, so the rest are unchecked, as are films of Sb, Bi and compounds.", "properties": {"work of adhesion": {"bar": "missed, with an error in a change of 0.73 J/m² where at most 0.45 was allowed, and 73% of signs right where 80% were needed", "least_change_taken_as_resolved": "0.8 J/m²"}}, "failed": {"a work of adhesion's change between two substrates": "an error in a change of 0.68 J/m², against a bar of 0.45 and 0.60 for predicting no change"}}, "warnings": ["The pair was screened for reactions by a potential with no spin, which can miss this metal's.", "There is no Hubbard U, and no spin unless the metal is a magnet, so electrons that pass to the oxide's cations are poorly described."], "caution": "Some of these results are doubtful; see the notes after them.", "work_of_adhesion_J_per_m2": 1.16, "work_to_part_J_per_m2": 1.16, "work_to_part_before_sides_relax_J_per_m2": 2.55, "work_to_part_by_PET_MAD_J_per_m2": null, "given_back_as_sides_relax_J_per_m2": null, "contact_angle_degrees": 123, "metal_surface_energy_J_per_m2": 2.55, "ceramic_surface_energy_mean_of_both_faces_J_per_m2": 1.48, "first_layer_above_highest_ceramic_atom_angstrom": 1.51, "first_layer_to_nearest_ceramic_atom": {"Co–O": {"least_angstrom": 1.91, "mean_angstrom": 2.33, "film_atoms": 15, "film_atoms_near_the_least": 10, "near_means_within_angstrom": 0.35}, "Co–Li": {"least_angstrom": 2.61, "mean_angstrom": 3.26, "film_atoms": 15, "film_atoms_near_the_least": 4, "near_means_within_angstrom": 0.35}, "Co–Ta": {"least_angstrom": 2.58, "mean_angstrom": 3.13, "film_atoms": 15, "film_atoms_near_the_least": 6, "near_means_within_angstrom": 0.35}}, "in_the_top_angstrom_of_a_cell_of_the_bare_face": "3 O, 2 Li and 1 Ta, for the reconstruction under the film", "area_angstrom2": 81.3, "film_principal_strains": [0.0289, 0.0014], "angle_as_laid_between_film_shortest_in_plane_bond_and_face_shortest_repeat_degrees": 23.6, "k_mesh": [4, 3, 1], "electron_barrier_with_HSE06_edges_eV": 1.5, "ceramic_HSE06_gap_on_its_mesh_eV": 5.5, "barrier_range_over_the_middle_atoms_eV": 0.68, "barrier_definition": "The bulk's HSE06 conduction edge, lined up on the electrostatic potential at the slab's middle atoms, less the slab's r²SCAN+rVV10 Fermi level. The range is the span of those atoms' line-ups. That span is between single sites of a thin, relaxed slab, and isn't the mean's error. In 173 test designs the innermost atoms alone moved the mean by at most about 0.25 eV.", "crystals": ["LiTaO₃ is indexed in R3c, with a = 5.116 Å, c = 13.763 Å, as DFT relaxed it. It started from the Crystallography Open Database's entry 2101846, which PET-MAD relaxed first."], "structure_relaxed_by_PET_MAD": {"cell_angstrom": [[-7.479, 0.0, 0.0], [-0.963, -10.87, 0.0], [0.0, 0.0, 28.774]], "elements": ["O", "O", "O", "O", "O", "O", "Li", "Li", "Li", "Li", "Ta", "Ta", "Ta", "Ta", "O", "O", "O", "O", "O", "O", "O", "O", "O", "O", "O", "O", "Li", "Li", "Li", "Li", "Ta", "Ta", "Ta", "Ta", "O", "O", "O", "O", "O", "O", "O", "O", "O", "O", "O", "O", "Li", "Li", "Li", "Li", "Ta", "Ta", "Ta", "Ta", "O", "O", "O", "O", "O", "O", "O", "O", "O", "O", "O", "O", "Li", "Li", "Li", "Li", "Ta", "Ta", "Ta", "Ta", "O", "O", "O", "O", "O", "O", "Co", "Co", "Co", "Co", "Co", "Co", "Co", "Co", "Co", "Co", "Co", "Co", "Co", "Co", "Co", "Co", "Co", "Co", "Co", "Co", "Co", "Co", "Co", "Co", "Co", "Co", "Co", "Co", "Co", "Co", "Co", "Co", "Co", "Co", "Co", "Co", "Co", "Co", "Co", "Co", "Co", "Co", "Co", "Co", "Co", "Co", "Co", "Co", "Co", "Co", "Co", "Co", "Co", "Co", "Co", "Co", "Co", "Co", "Co", "Co"], "positions_angstrom": [[-5.947, -5.289, 5.868], [-6.428, -10.724, 5.868], [-0.573, -0.55, 6.548], [-1.054, -5.984, 6.548], [-7.687, -3.07, 6.185], [-8.168, -8.505, 6.185], [-6.702, -1.518, 5.5], [-7.184, -6.953, 5.5], [-4.035, -0.266, 7.16], [-4.516, -5.701, 7.16], [-1.447, -2.094, 7.436], [-1.928, -7.529, 7.436], [-7.146, -4.715, 7.097], [-7.628, -10.15, 7.097], [-3.223, -1.953, 7.128], [-3.704, -7.388, 7.128], [-5.798, -0.723, 8.332], [-6.279, -6.158, 8.332], [-1.393, -3.904, 8.319], [-1.874, -9.339, 8.319], [-1.125, -1.261, 9.078], [-1.606, -6.696, 9.078], [-6.229, -3.633, 8.541], [-6.71, -9.068, 8.541], [-3.891, -4.957, 9.152], [-4.372, -10.392, 9.152], [-4.778, -2.41, 8.436], [-5.259, -7.844, 8.436], [-7.641, -2.754, 9.97], [-8.123, -8.188, 9.97], [-5.816, -5.142, 9.916], [-6.298, -10.577, 9.916], [-2.151, -4.906, 9.919], [-2.632, -10.341, 9.919], [-7.619, -4.917, 10.551], [-8.1, -10.352, 10.551], [-2.277, -3.256, 10.812], [-2.758, -8.691, 10.812], [-4.942, -1.305, 10.894], [-5.402, -6.734, 10.869], [-5.188, -3.999, 11.494], [-5.641, -9.459, 11.468], [-2.033, -0.497, 11.543], [-2.534, -5.929, 11.53], [-7.366, -2.187, 11.871], [-7.855, -7.668, 11.838], [-7.532, 0.021, 12.434], [-7.993, -5.415, 12.456], [-3.668, 0.016, 12.503], [-4.206, -5.485, 12.442], [-1.822, -2.349, 12.46], [-2.32, -7.704, 12.466], [-5.533, -2.377, 12.422], [-6.028, -7.849, 12.397], [-3.638, -2.155, 13.078], [-4.132, -7.576, 13.058], [-5.803, -0.598, 13.518], [-6.285, -6.023, 13.409], [-1.435, -3.946, 13.396], [-1.987, -9.335, 13.469], [-1.188, -1.161, 14.067], [-1.685, -6.653, 14.031], [-5.959, -3.271, 14.18], [-6.358, -8.688, 14.12], [-3.897, -5.014, 14.377], [-4.358, -10.226, 14.449], [-3.843, -2.658, 14.893], [-4.521, -8.139, 14.857], [-7.814, -2.664, 15.024], [-8.055, -8.032, 14.896], [-5.745, -5.053, 14.939], [-6.269, -10.506, 15.086], [-2.079, -5.06, 15.172], [-2.544, -10.453, 15.041], [-7.622, -5.008, 15.572], [-8.124, -9.93, 15.491], [-2.162, -3.182, 15.617], [-2.928, -8.531, 16.133], [-4.501, -1.253, 15.928], [-5.513, -6.792, 16.11], [-12.943, -9.808, 17.555], [-10.46, -9.848, 17.459], [-11.696, -7.638, 17.333], [-12.985, -5.438, 17.461], [-7.891, -9.852, 17.367], [-9.259, -7.639, 17.378], [-10.508, -5.449, 17.515], [-11.899, -3.34, 17.54], [-6.712, -7.627, 17.406], [-8.056, -5.434, 17.381], [-9.442, -3.255, 17.441], [-11.669, -11.95, 17.358], [-6.835, -3.306, 17.535], [-9.187, -11.965, 17.466], [-6.662, -12.042, 17.369], [-11.644, -10.587, 19.363], [-9.169, -10.544, 19.353], [-10.506, -8.344, 19.376], [-11.774, -6.238, 19.383], [-6.714, -10.569, 19.35], [-7.978, -8.384, 19.275], [-9.249, -6.235, 19.319], [-10.594, -4.025, 19.376], [-12.973, -8.342, 19.364], [-6.818, -6.212, 19.37], [-8.142, -4.031, 19.349], [-10.395, -12.706, 19.32], [-13.083, -4.053, 19.373], [-7.876, -12.721, 19.332], [-12.876, -12.714, 19.388], [-12.927, -9.826, 21.271], [-10.434, -9.826, 21.271], [-11.738, -7.652, 21.271], [-13.041, -5.478, 21.271], [-7.941, -9.826, 21.271], [-9.244, -7.652, 21.271], [-10.548, -5.478, 21.271], [-11.851, -3.304, 21.271], [-6.751, -7.652, 21.271], [-8.055, -5.478, 21.271], [-9.358, -3.304, 21.271], [-11.624, -12.0, 21.271], [-6.865, -3.304, 21.271], [-9.131, -12.0, 21.271], [-6.638, -12.0, 21.271], [-11.662, -10.551, 23.274], [-9.169, -10.551, 23.274], [-10.472, -8.377, 23.274], [-11.775, -6.203, 23.274], [-6.676, -10.551, 23.274], [-7.979, -8.377, 23.274], [-9.282, -6.203, 23.274], [-10.586, -4.029, 23.274], [-12.965, -8.377, 23.274], [-6.789, -6.203, 23.274], [-8.092, -4.029, 23.274], [-10.359, -12.725, 23.274], [-13.079, -4.029, 23.274], [-7.866, -12.725, 23.274], [-12.852, -12.725, 23.274]]}, "structure_relaxed_by_DFT": {"cell_angstrom": [[-7.479, 0.0, 0.0], [-0.963, -10.87, 0.0], [0.0, 0.0, 28.774]], "elements": ["O", "O", "O", "O", "O", "O", "Li", "Li", "Li", "Li", "Ta", "Ta", "Ta", "Ta", "O", "O", "O", "O", "O", "O", "O", "O", "O", "O", "O", "O", "Li", "Li", "Li", "Li", "Ta", "Ta", "Ta", "Ta", "O", "O", "O", "O", "O", "O", "O", "O", "O", "O", "O", "O", "Li", "Li", "Li", "Li", "Ta", "Ta", "Ta", "Ta", "O", "O", "O", "O", "O", "O", "O", "O", "O", "O", "O", "O", "Li", "Li", "Li", "Li", "Ta", "Ta", "Ta", "Ta", "O", "O", "O", "O", "O", "O", "Co", "Co", "Co", "Co", "Co", "Co", "Co", "Co", "Co", "Co", "Co", "Co", "Co", "Co", "Co", "Co", "Co", "Co", "Co", "Co", "Co", "Co", "Co", "Co", "Co", "Co", "Co", "Co", "Co", "Co", "Co", "Co", "Co", "Co", "Co", "Co", "Co", "Co", "Co", "Co", "Co", "Co", "Co", "Co", "Co", "Co", "Co", "Co", "Co", "Co", "Co", "Co", "Co", "Co", "Co", "Co", "Co", "Co", "Co", "Co"], "positions_angstrom": [[-5.947, -5.289, 5.868], [-6.428, -10.724, 5.868], [-0.573, -0.55, 6.548], [-1.054, -5.984, 6.548], [-7.687, -3.07, 6.185], [-8.168, -8.505, 6.185], [-6.702, -1.518, 5.5], [-7.184, -6.953, 5.5], [-4.035, -0.266, 7.16], [-4.516, -5.701, 7.16], [-1.447, -2.094, 7.436], [-1.928, -7.529, 7.436], [-7.146, -4.715, 7.097], [-7.628, -10.15, 7.097], [-3.223, -1.953, 7.128], [-3.704, -7.388, 7.128], [-5.798, -0.723, 8.332], [-6.279, -6.158, 8.332], [-1.393, -3.904, 8.319], [-1.874, -9.339, 8.319], [-1.125, -1.261, 9.078], [-1.606, -6.696, 9.078], [-6.229, -3.633, 8.541], [-6.71, -9.068, 8.541], [-3.891, -4.957, 9.152], [-4.372, -10.392, 9.152], [-4.778, -2.41, 8.436], [-5.259, -7.844, 8.436], [-7.641, -2.754, 9.97], [-8.123, -8.188, 9.97], [-5.816, -5.142, 9.916], [-6.298, -10.577, 9.916], [-2.151, -4.906, 9.919], [-2.632, -10.341, 9.919], [-7.619, -4.917, 10.551], [-8.1, -10.352, 10.551], [-2.277, -3.256, 10.812], [-2.758, -8.691, 10.812], [-4.938, -1.322, 10.844], [-5.41, -6.76, 10.825], [-5.172, -4.017, 11.471], [-5.627, -9.472, 11.457], [-2.026, -0.481, 11.534], [-2.524, -5.917, 11.533], [-7.369, -2.186, 11.828], [-7.858, -7.672, 11.822], [-7.545, 0.025, 12.446], [-8.037, -5.401, 12.453], [-3.67, -0.018, 12.469], [-4.174, -5.454, 12.459], [-1.82, -2.33, 12.473], [-2.317, -7.695, 12.472], [-5.549, -2.394, 12.399], [-6.029, -7.866, 12.378], [-3.65, -2.152, 13.043], [-4.141, -7.554, 13.046], [-5.797, -0.572, 13.4], [-6.315, -6.004, 13.315], [-1.407, -3.918, 13.38], [-1.941, -9.305, 13.472], [-1.196, -1.156, 14.053], [-1.68, -6.622, 14.031], [-5.961, -3.267, 14.126], [-6.37, -8.693, 14.095], [-3.921, -4.963, 14.397], [-4.349, -10.258, 14.359], [-3.909, -2.739, 14.824], [-4.51, -8.137, 14.853], [-7.869, -2.736, 14.929], [-8.129, -8.142, 14.85], [-5.81, -5.119, 14.868], [-6.212, -10.579, 14.988], [-2.111, -5.039, 15.209], [-2.534, -10.408, 15.058], [-7.618, -4.88, 15.578], [-8.067, -10.13, 15.466], [-2.236, -3.186, 15.612], [-2.877, -8.609, 16.002], [-4.616, -1.319, 15.843], [-5.507, -6.734, 15.968], [-12.94, -9.823, 17.605], [-10.475, -9.854, 17.541], [-11.726, -7.662, 17.409], [-12.952, -5.516, 17.576], [-7.902, -9.87, 17.444], [-9.224, -7.664, 17.466], [-10.48, -5.506, 17.582], [-11.872, -3.388, 17.605], [-6.687, -7.673, 17.481], [-8.036, -5.475, 17.484], [-9.431, -3.264, 17.502], [-11.666, -11.928, 17.362], [-6.876, -3.333, 17.596], [-9.181, -12.025, 17.577], [-6.659, -12.064, 17.507], [-11.678, -10.594, 19.483], [-9.192, -10.553, 19.441], [-10.489, -8.379, 19.452], [-11.776, -6.246, 19.476], [-6.73, -10.58, 19.454], [-7.988, -8.418, 19.407], [-9.274, -6.256, 19.47], [-10.61, -4.057, 19.484], [-12.974, -8.385, 19.456], [-6.83, -6.232, 19.436], [-8.163, -4.053, 19.444], [-10.42, -12.738, 19.437], [-13.118, -4.073, 19.499], [-7.898, -12.75, 19.476], [-12.884, -12.727, 19.43], [-12.913, -9.833, 21.492], [-10.42, -9.833, 21.492], [-11.724, -7.659, 21.492], [-13.027, -5.486, 21.492], [-7.927, -9.833, 21.492], [-9.23, -7.659, 21.492], [-10.534, -5.486, 21.492], [-11.837, -3.312, 21.492], [-6.737, -7.659, 21.492], [-8.041, -5.486, 21.492], [-9.344, -3.312, 21.492], [-11.61, -12.007, 21.492], [-6.851, -3.312, 21.492], [-9.117, -12.007, 21.492], [-6.624, -12.007, 21.492], [-11.648, -10.558, 23.495], [-9.155, -10.558, 23.495], [-10.458, -8.384, 23.495], [-11.761, -6.21, 23.495], [-6.662, -10.558, 23.495], [-7.965, -8.384, 23.495], [-9.268, -6.21, 23.495], [-10.572, -4.036, 23.495], [-12.951, -8.384, 23.495], [-6.775, -6.21, 23.495], [-8.078, -4.036, 23.495], [-10.344, -12.732, 23.495], [-13.065, -4.036, 23.495], [-7.851, -12.732, 23.495], [-12.838, -12.732, 23.495]]}, "notes_on_the_results": {"warnings": ["The film lies on a reconstruction that, when bare, is 0.25 J/m² above the other. The work to part assumes that the face has time to rebuild as it's bared, and would be 1.41 J/m² if it hadn't. A film that is laid cold may stay on the lower reconstruction, where it takes 0.91 J/m² to part.", "The face's reconstructions come from short searches, so the film or the bare face may prefer yet another."], "why_null": "work_to_part_by_PET_MAD_J_per_m2 and given_back_as_sides_relax_J_per_m2 weren't calculated for the slabs that give the work to part."}, "run_times": ["search of a film's placings with PET-MAD (140 atoms): 217 s on 16 vCPUs (Intel Xeon).", "r²SCAN+rVV10 relaxation of a slab (140 atoms): 1,033 s on 60 vCPUs (AMD EPYC).", "r²SCAN+rVV10 relaxation of a slab, 4 runs (60 to 80 atoms): 88 to 1,157 s each on 16 vCPUs (AMD EPYC, Intel Xeon).", "r²SCAN+rVV10 single point of a bare slab, 2 runs (80 atoms): 79 to 132 s each on 16 vCPUs (Intel Xeon).", "r²SCAN+rVV10 single point of a bare film, with spin, in the DFT code, 2 runs (60 atoms): 113 to 176 s each on 16 vCPUs (AMD EPYC, Intel Xeon).", "r²SCAN+rVV10 single point of a joined cell, with spin, in the DFT code, 2 runs (140 atoms): 257 to 593 s each on 32 vCPUs (AMD EPYC, Intel Xeon).", "r²SCAN+rVV10 single point of a crystal (10 atoms): 14 s on 16 vCPUs (Intel Xeon).", "HSE06 single point of a crystal (10 atoms): 11 s on 16 vCPUs (AMD EPYC).", "search of a film's placings with PET-MAD (140 atoms): 414 s on 16 vCPUs (AMD EPYC).", "r²SCAN+rVV10 relaxation of a joined cell, with spin, in the DFT code (140 atoms): 2,084 s on 32 vCPUs (AMD EPYC).", "r²SCAN+rVV10 relaxation of a bare slab, 2 runs (80 atoms): 326 to 1,905 s each on 16 vCPUs (Intel Xeon).", "r²SCAN+rVV10 relaxation of a bare film, with spin, in the DFT code, 2 runs (60 atoms): 725 to 1,795 s each on 16 vCPUs (Intel Xeon)."]}